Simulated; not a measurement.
{"material": "amorphous Sn₂₉In₂₈Al₂₅Zn₁₈ oxide", "nominal_atomic_percent": {"Al": 9.78, "In": 10.96, "O": 60.86, "Sn": 11.35, "Zn": 7.05}, "how_its_cells_were_made": "The learned potential PET-MAD-S 1.6 cooled 6 melts of about 98 atoms (starting temperature 3300 to 4200 K) at 73 to 92 K/ps, with its pressure corrected to DFT's, to 45% of their starting temperature, and then to 300 K in a few ps. VASP, in r²SCAN+rVV10 without spin, then relaxed each glass's atoms and volume at 0 K. Springs kept the hot anions from pairing. So fast a quench leaves more disorder than a real glass has, and the composition may really crystallise or unmix.", "cells": 6, "density": {"method": "The volume that VASP's r²SCAN+rVV10 gave after the learned potential's quench.", "known_error": "It was 4% from the measured density (root mean square) in 45 oxide glasses and dense films.", "g_per_cm3": 5.81}, "thermal_conductivity": {"method": "Calculated by the harmonic theory of Allen and Feldman, in r²SCAN+rVV10 without spin, by our plane-wave PAW DFT code. That relaxed each cell's atoms again at its volume, to 0.003 eV/Å, and found its force constants by perturbation theory, at 500 eV and Γ. They were interpolated to 4×4×4 wavevectors, with the long-ranged forces of the Born charges. A mode's diffusivity sums its couplings to the others by the heat flux, and we gave that sum's delta function a Gaussian's standard deviation of 1.1 to 1.2 meV, which is four spacings of the lower half of the modes. The modes have Bose–Einstein statistics, and the structure is frozen at every temperature. Anharmonicity, the long free paths of sound waves, any electrons' heat and a film's interfaces are left out.", "known_error": "It usually reads low, and it failed its check on films. For about 55 bulk oxide glasses at room temperature, it gave a median 0.8 of the measured value, and 0.65 to 1.1 for eight in ten. About a quarter of those were measured as diffusivities, which we multiplied by our own heat capacities. For 19 oxide and nitride films the median was 0.8 too, but that range was 0.5 to 1.6, and it predicted the changes between one laboratory's films no better than assuming none. In–Zn and In–Ga–Zn oxides read 0.45 to 0.75, and no oxide of Hf or Zr could be checked. Other temperatures are nearly unchecked, and the cold values can be much lower still, as Si₃N₄'s was at 100 K.", "numerical_tests": "In tests on three to fourteen oxide cells each, other k-points, a higher cutoff or HSE06 moved the value at 300 K by under 2%. Twice the atoms moved Al₂O₃'s by 2%, and SiO₂'s by −1 ± 8%. VASP's force constants, with our own sum, agreed within 3% in two cells.", "at_300_k_w_per_m_k": 0.803, "its_standard_error_over_the_cells": 0.02, "by_cell_at_300_k_w_per_m_k": {"1": 0.824, "2": 0.728, "3": 0.729, "4": 0.844, "5": 0.831, "6": 0.863}, "thermal_diffusivity_at_300_k_mm2_per_s": 0.321, "by_temperature_w_per_m_k": {"100 K": 0.429, "150 K": 0.574, "200 K": 0.677, "250 K": 0.751, "300 K": 0.803, "400 K": 0.868, "500 K": 0.905, "600 K": 0.926}}, "minimum_thermal_conductivity": {"method": "Cahill and Pohl's formula, for comparison, with the speeds of sound from Voigt's averages of VASP's r²SCAN+rVV10 elastic constants. For those a learned potential proposed how the ions follow a strain.", "known_error": "For about 75 oxides and nitrides, the value at 300 K was a median 1.0 times the measured one, and 0.7 to 1.6 for eight in ten. Such cells' Young's moduli average about a fifth under the measured ones, so the speeds are probably a tenth low.", "longitudinal_and_transverse_speeds_km_per_s": [5.62, 2.79], "at_300_k_w_per_m_k": 1.0, "at_high_temperature_w_per_m_k": 1.2}, "thermodynamics": {"method": "Our harmonic sums over the same r²SCAN+rVV10 modes of our DFT code, at constant volume.", "known_error": "They weren't checked against measurements. They leave out anharmonicity, expansion, the glass transition and the configurational entropy.", "heat_capacity_j_per_g_k": {"100 K": 0.178, "150 K": 0.266, "200 K": 0.337, "250 K": 0.391, "300 K": 0.431, "400 K": 0.483, "500 K": 0.513, "600 K": 0.531}, "vibrational_entropy_at_300_k_j_per_k_and_mole_of_atoms": 19.5, "zero_point_energy_mev_per_atom": 70.1}, "vibrations": {"method": "Our sums over the same harmonic r²SCAN+rVV10 modes and Allen–Feldman diffusivities of our DFT code, with the cells pooled. A participation ratio is 1 where all atoms share a mode's energy equally.", "known_error": "They weren't checked against measurements. In four cells of various glasses, VASP's wavenumbers agreed within about 5 cm⁻¹ (root mean square). So small a cell describes the lowest band poorly, and overstates a localised mode's participation ratio.", "columns": ["per cent of the modes", "their mean diffusivity in mm²/s", "per cent of the conductivity at 300 K", "their mean participation ratio at Γ", "per cent of the infrared intensity at Γ, by the Born charges of every cell"], "by_wavenumber_per_cm": {"0 to 50": [1.3, 1.025, 5.7, 0.16, 0.1], "50 to 100": [7.4, 0.509, 15.5, 0.24, 0.9], "100 to 150": [10.2, 0.429, 17.8, 0.29, 2.1], "150 to 200": [9.2, 0.38, 13.8, 0.35, 3.9], "200 to 250": [8.5, 0.317, 10.2, 0.39, 5.0], "250 to 300": [7.1, 0.251, 6.4, 0.39, 6.1], "300 to 350": [6.6, 0.226, 5.1, 0.34, 6.1], "350 to 400": [6.0, 0.216, 4.2, 0.3, 7.5], "400 to 450": [6.1, 0.232, 4.3, 0.3, 9.7], "450 to 500": [6.4, 0.253, 4.5, 0.3, 12.6], "500 to 550": [6.1, 0.246, 3.8, 0.27, 10.6], "550 to 600": [5.8, 0.234, 3.1, 0.25, 9.5], "600 to 650": [5.2, 0.225, 2.5, 0.23, 7.3], "650 to 700": [4.6, 0.177, 1.5, 0.18, 5.7], "700 to 750": [3.8, 0.145, 0.9, 0.15, 4.1], "750 to 800": [2.7, 0.107, 0.4, 0.1, 2.8], "800 to 850": [1.8, 0.092, 0.2, 0.07, 4.0], "850 to 900": [1.0, 0.076, 0.1, 0.05, 1.5], "900 to 950": [0.2, 0.019, 0.0, 0.02, 0.3]}}, "dielectric_response": {"method": "Perturbation theory in r²SCAN+rVV10 by our DFT code, on a shifted 2×2×2 mesh, with the ions' part from the harmonic modes at Γ. One soft mode can dominate that part in a cell, so these are medians over every cell.", "known_error": "These weren't themselves checked against measurements. In 356 oxide cells both constants were a median 2% above those of a method in VASP, whose static constant erred by about 25% against measured oxides. That one was 1.6 to 1.8 times too high for five of nine films with much La or Zr, and only 0.4 to 0.6 of the four highest measured constants, those of Nb₂O₅, SrTa₂O₆, LaLuO₃ and a bismuth borate.", "electronic_dielectric_constant": 3.91, "static_dielectric_constant": 14.0, "mean_born_charges_e": {"Al": 2.81, "In": 3.28, "O": -2.04, "Sn": 3.99, "Zn": 2.14}}, "run_times": ["r²SCAN+rVV10 relaxation, perturbation theory with a field and Allen–Feldman sums in our DFT code, 6 runs (97 to 102 atoms): 447 to 594 s each on 16 vCPUs (AMD EPYC)."]}